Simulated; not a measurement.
{"formula": "KScMo2O8", "space_group": "P-3m1", "property": "point defect", "of": {"defect": "Sc vacancy"}, "method": {"name": "r²SCAN supercell at one k-point, searched from several starting structures in PBEsol, corrected for its size, and set against HSE06's band edges", "program": "VASP 6.6.1, with our DFT code for the band edges and the permittivity, and pydefect 0.10.1 for the correction"}, "notes": ["Charges from +1 to −3 were calculated, in a supercell of 72 atoms whose images lie 10.0 Å apart. There, at one mean-value k-point, away from Γ, VASP relaxed 27 defect structures with PBEsol, and then, with r²SCAN, the best at each charge that the defect held. A relaxation stops, often at its first step in the second functional, once it is predicted to gain under 4 meV more in the first or 8 meV in the second, and that gain is counted. One that runs out of steps may have up to 50 meV left. The size correction (after Kumagai and Oba) uses a static permittivity of 5.6 to 9.7 by axis.", "Only the nearest neighbours are listed, so longer bonds may be left out.", "The remaining notes are on the crystal's structure and ground state.", "In a wide-gap oxide of Ti, V, Nb, Ta, Mo or W, the gap in r²SCAN is typically 0 to 15% below the measured edge of absorption, by our tests."], "caution": "Some of these results are doubtful; see the notes after them.", "values": {"stable_charges": null, "transition_levels": null, "formation_energy_with_fermi_level_at_valence_band_top_eV": null, "formation_energy_with_fermi_level_in_mid_gap_eV": null}, "structure": {"cell": {"a": 5.793, "c": 7.171}, "sites": [["K", "1a", 0, 0, 0], ["Sc", "1b", 0, 0, 0.5], ["Mo", "2d", "1/3", "2/3", 0.2441], ["O", "2d", "1/3", "2/3", 0.0042], ["O", "6i", 0.1652, 0.8348, 0.3232]], "relaxed_in": "r²SCAN", "starting_structure": "a calculated one from the Materials Project"}, "ground_state": {"method": "r²SCAN", "program": "our DFT code", "energy_above_hull_meV_per_atom": 0, "magnetic_order": "none"}, "notes_on_the_results": {"notes": ["The band edges are HSE06's, by our DFT code, 5.2 eV apart. Aligned by the mean electrostatic potential, HSE06's valence-band top lies 0.68 eV below r²SCAN's, and its conduction-band bottom 0.41 eV above r²SCAN's, whose gap is 4.11 eV with the supercell's settings. Unless it is said below, a deep level stays put while those edges move, so its depth changes by that edge's shift.", "The defect's levels aren't settled, since at a charge of 0 the whole cell rearranged. Started from the same rearrangement, the perfect supercell gains nothing that matters in PBEsol, so the rearrangement is the defect's own, and reaches too far for this cell.", "The study goes on without counting those runs of the defect, so none of the numbers below is settled. As the Fermi level rises through the gap, the defect's charge goes from +1 to −1, then −3. (+1/−1) isn't settled: at a charge of 0, a state that holds its hole may be missing. Whatever that state's energy, the charges +1 and −1 cross 2.30 eV above the valence-band top and 2.89 eV below the conduction-band bottom, so the acceptor level is at least that deep. The charge of +1 may not be stable at all, since the state at a charge of 0 may lie lower. (−1/−3) lies 2.39 eV above the valence-band top and 2.80 eV below the conduction-band bottom. It takes more than one electron at once (negative U), and there the charge −2 lies 0.22 eV higher with its hole self-trapped (and its self-interaction taken out).", "At a charge of −3, its 6 nearest O (at first 2.09 Å away) move about 0.4 Å outwards. At a charge of −1, one O atom nearby moves 1.0 Å, and then has 1 O at 1.44 Å, while 8 other O atoms move 0.5 to 0.9 Å. At a charge of +1, one O atom nearby moves 2.5 Å, and then has 2 Mo at 1.80 to 2.06 Å, while 2 other O atoms move 2.0 to 2.3 Å, and 3 atoms have between them formed 2 O–O bonds of 1.43 to 1.48 Å.", "Formation energy, not settled: 5.06 eV with the Fermi level in mid-gap (3.47 eV at the valence-band top and −2.72 eV at the conduction-band bottom), under the conditions of growth that favour the defect most, with a chemical potential, counted from the element at 0 K, of −8.60 eV for Sc, in equilibrium with O₂ gas at 1000 K and 1 bar, solid Sc₂Mo₃O₁₂ from the Materials Project and solid K₂Mo₃O₁₀ from the Materials Project. Under the conditions that favour it least, it costs 2.69 eV more. Where the energy is below zero, the defect would form until it had moved the Fermi level.", "At a charge of −2 the defect can capture an electron from the conduction-band bottom, which frees 3.02 eV. Its luminescence isn't settled, since its levels aren't, so these numbers are only for information. The atoms then move, by 3.4 amu^½ Å in mass-weighted distance, and give 1.01 eV to phonons, so the emission peaks at 2.00 eV. Of that relaxation, 0.37 eV is the correction for the cell's size, mostly for the ions' polarisation beyond it. The motion and its forces are only those within the cell. By the forces that set off that motion, the phonons' mean energy is 78 meV, and so the Huang–Rhys factor is 13. That makes the band 0.66 eV wide at half its height in the cold, and 0.70 eV at 300 K. The two states' parabolas cross 0.99 eV up, which is the classical barrier to capture without light. Any error in HSE06's gap passes into these energies. This capture is at the level (−2/−3), 2.17 eV above the valence-band top and 3.02 eV below the conduction-band bottom. That isn't among the levels above, since the state at a charge of −2 misses being stable by 0.22 eV where it comes nearest. In that state the hole traps itself. 59% of its orbital is on one O, with 30% on another O nearby. The first O's bond to Mo, of 1.71 Å, lengthens by 0.09 Å, and its bond to K, of 2.57 Å, lengthens by 0.08 Å.", "At a charge of +1, 0 and −1 at least one starting structure didn't settle, or rearranged the whole cell, and is left out. At a charge of −1 or above, the vacancy's holes can bond the anions around it in many ways. So further starting structures brought those anions together, or moved one towards the empty site. The most promising new structures, if any, were also relaxed in r²SCAN, and count where it finds them clearly lower. A still lower one isn't ruled out.", "These further numbers aren't settled. A state at a charge of 0 isn't counted, since the whole cell rearranged. If it is counted, then by r²SCAN's own states, at +1, 0, −1, −2 and −3, without the trapped one, (+1/0) lies 1.45 eV above the valence-band top, (0/−3) lies 2.55 eV below the conduction-band bottom and the metastable (0/−1) lies 2.04 eV below the conduction-band bottom. The formation energy in mid-gap is then 4.91 eV, under the conditions of growth that favour the defect most."], "on_the_method": {"known_error": "This sort of defect wasn't checked systematically, but donors' levels deeper than 0.1 eV were 0.4 eV from measured ones on average, and anion vacancies' 0.6 eV; formation energies were 0.5 eV off for Schottky and Frenkel pairs, nearly all in halides, and a like calculation of neutral oxygen vacancies was 0.8 eV off."}}, "run_times": {"this_property": ["Our DFT code, r²SCAN single point (12 atoms, 4×4×4 k-mesh): 7 s on 4 vCPUs (AMD EPYC).", "Our DFT code, HSE06 single point with band energies (12 atoms, 36 k-points, bands at 1 k-point): 24 s on 16 vCPUs (AMD EPYC).", "Our DFT code, r²SCAN single point with band energies (12 atoms, 100 k-points, bands at 4 k-points): 8 s on 4 vCPUs (AMD EPYC).", "Our DFT code, r²SCAN DFPT Γ-point phonons, permittivity and Born charges with their ground state (12 atoms, 4×4×4 k-mesh, further k-points of its own for the field's response): 20 s on 16 vCPUs (AMD EPYC).", "pydefect, finite-size charge corrections, 30 runs: 2 to 3 s each on 4 vCPUs, summing to 72 s.", "Its runs, timed or not, include those on the perfect crystal, and any on an element, but not those behind its hull of competing phases."]}}